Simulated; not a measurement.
{"formula": "Ge3N4", "space_group": "P31c", "property": "point defect", "of": {"defect": "As on Ge's site", "site": ["Ge", "6c", 0.0823, 0.5115, 0]}, "method": {"name": "r²SCAN supercell at one k-point, searched from several starting structures in PBEsol, corrected for its size, and set against HSE06's band edges", "program": "VASP 6.6.1, with our DFT code for the band edges and the permittivity, and pydefect 0.10.1 for the correction", "known_error": "Twenty donors' levels were 0.15 eV from measured ones on average, but the seven deeper than 0.1 eV were 0.4 off and the worst 1.4; formation energies were 0.5 eV off for Schottky and Frenkel pairs, nearly all in halides, and a like calculation of neutral oxygen vacancies was 0.8 eV off."}, "notes": ["The remaining notes are on the crystal's structure and ground state.", "The gap in r²SCAN is typically 20 to 30% too narrow, by our tests."], "caution": "Some of these results are doubtful; see the notes after them.", "structure": {"cell": {"a": 8.215, "c": 5.94}, "sites": [["Ge", "6c", 0.0823, 0.5115, 0], ["Ge", "6c", 0.0859, 0.8326, 0.2963], ["N", "2a", 0, 0, 0.2972], ["N", "2b", "1/3", "2/3", 0.9391], ["N", "6c", 0.0032, 0.6835, 0.0428], ["N", "6c", 0.0447, 0.3884, 0.2722]], "relaxed_in": "r²SCAN", "starting_structure": "a calculated one from the Materials Project"}, "values": {"host_band_gap_eV": 3.8, "stable_charges": [1, -1], "further_charges_may_be_stable": true, "transition_levels": [{"charges": "+1/-1", "above_valence_band_eV": 3.19, "below_conduction_band_eV": 0.61}], "formation_energy_with_fermi_level_at_valence_band_top_eV": {"+1": -0.13, "-1": 6.25}, "formation_energy_with_fermi_level_in_mid_gap_eV": 1.77, "growth_for_these_energies": {"chemical_potentials_from_elements_at_0_K_eV": {"As": -0.12, "Ge": 0.0}, "in_equilibrium_with": ["elemental Ge", "solid GeAs from the Materials Project"]}}, "ground_state": {"method": "r²SCAN", "program": "our DFT code", "energy_above_hull_meV_per_atom": 0, "magnetic_order": "none"}, "notes_on_the_results": {"notes": ["Charges from +1 to −1 were calculated, in a supercell of 84 atoms whose images lie 10.1 Å apart. There, at one mean-value k-point, away from Γ, VASP relaxed 13 defect structures with PBEsol, and then, with r²SCAN, the best at each charge that the defect held. A relaxation stops, often at its first step in the second functional, once it is predicted to gain under 4 meV more in the first or 8 meV in the second, and that gain is counted. One that runs out of steps may have up to 50 meV left. The size correction (after Kumagai and Oba) uses a static permittivity of 9.1 to 9.2 by axis. Of two sites it is on the one that is lowest at a charge of +1, by 0.09 eV in PBEsol. Its other charges were started only there, and on another site its levels may differ.", "Aligned by the mean electrostatic potential, HSE06's valence-band top lies 0.63 eV below r²SCAN's, and its conduction-band bottom 0.32 eV above r²SCAN's, whose gap is 2.84 eV with the supercell's settings. Unless it is said below, a deep level stays put while those edges move, so its depth changes by that edge's shift.", "The level (+1/−1) takes more than one electron at once, but there the charge 0 lies 0.08 eV higher with its electron self-trapped (and its self-interaction taken out), so near that a negative U isn't shown.", "At a charge of +1, it has 4 N at 1.80 Å, where Ge had 4 N at 1.84 Å. At a charge of −1, it has 3 N at 1.87 to 1.90 Å, where Ge had 4 N at 1.84 Å (of which 1 N is now 2.61 Å away), and one N atom has moved 1.0 Å away from the defect's site.", "By these energies the crystal can't form from N₂ at 1000 K and 1 bar (−1.03 eV for N), so the growth that needs the least of that gas is taken, whether or not it is the best.", "The following capture's numbers are only for information, and aren't settled, since one of its two states is never stable. At a charge of 0 the defect can capture a hole from the valence-band top, which frees 3.26 eV. The atoms then move, by 2.6 amu^½ Å in mass-weighted distance, and give 1.20 eV to phonons, so the emission peaks at 2.07 eV. Of that relaxation, 0.18 eV is the correction for the cell's size, mostly for the ions' polarisation beyond it. The motion and its forces are only those within the cell. By the forces that set off that motion, the phonons' mean energy is 73 meV, and so the Huang–Rhys factor is 16. That makes the band 0.70 eV wide at half its height in the cold, and 0.74 eV at 300 K. The two states' parabolas cross 0.89 eV up, which is the classical barrier to capture without light. Any error in HSE06's gap passes into these energies. This capture is at the level (+1/0), 3.26 eV above the valence-band top and 0.53 eV below the conduction-band bottom. That isn't among the levels above, since the state at a charge of 0 misses being stable by 0.08 eV where it comes nearest. In that state the electron traps itself. 28% of its orbital is on one As, with 43% in all on three N nearby. The As's 4 bonds to N, of 1.80 Å, lengthen by between 0.06 and 0.12 Å.", "With the Fermi level at the valence-band top, the formation energy is 3.13 eV at a charge of 0. By these runs that charge is never stable.", "With the Fermi level less than 0.13 eV above the valence-band top its energy is below zero, so it would form until it had pushed the Fermi level back.", "Only the nearest neighbours are listed, so longer bonds may be left out. HSE06 often makes so wide a gap too narrow, by a few tenths of an eV or, in the widest, by over 2 eV, so levels may lie further from one edge or both than is given, and one just inside the true gap may be missed. The edges' error also passes into the formation energies of charged states, and of those with a shallow or localised carrier."]}, "run_times": {"this_property": ["Our DFT code, r²SCAN single point (28 atoms, 36 k-points): 20 s on 4 vCPUs (AMD EPYC).", "Our DFT code, HSE06 single point with band energies (28 atoms, 36 k-points, bands at 1 k-point): 1.8 min on 16 vCPUs (AMD EPYC).", "Our DFT code, r²SCAN single point with band energies (28 atoms, 80 k-points, bands at 4 k-points): 23 s on 4 vCPUs (AMD EPYC).", "Our DFT code, r²SCAN DFPT Γ-point phonons, permittivity and Born charges with their ground state (28 atoms, 80 k-points, further k-points of its own for the field's response): 2.8 min on 16 vCPUs (AMD EPYC).", "pydefect, finite-size charge corrections, 18 runs: 2 to 4 s each on 4 vCPUs (AMD EPYC), summing to 50 s.", "Its runs, timed or not, include those on the perfect crystal, and any on an element, but not those behind its hull of competing phases."]}}